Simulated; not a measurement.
{"title": "HCl breaking the Ge–Ge back bond of (*Ge)₃GeBr, on Ge(111), with one H on each top Ge atom", "sort": "cleavage of a back bond", "process": "chemical etching, by neutral molecules or atoms in a vacuum, with no ions, light or solvent", "equation": "(*Ge)₃GeBr + HCl(g) → (*Ge)₂GeBrCl + *GeH", "notation": "A star marks an atom that is bound to the rest of the solid, a dot a dangling bond, and (g) one molecule or atom in the gas.", "surface": "Ge(111), with one H on each top Ge atom. On the reacting Ge atom, Br took the place of H.", "molecules": ["HCl, hydrogen chloride"], "series": [{"series": "A molecule breaks one of a surface atom's bonds (the proton's relay: none; the surface: Ge(111), with one H on each top Ge atom; the site: 1; the bond: to *Ge (a back bond); the atom's end groups: Br; the atom's bonds to the solid: 3)", "what_changes": "the etchant", "here": "HCl"}, {"series": "A molecule breaks one of a surface atom's bonds (the etchant: HCl; the proton's relay: none; the surface: Ge(111), with one H on each top Ge atom; the site: 1; the bond: to *Ge (a back bond); the atom's bonds to the solid: 3)", "what_changes": "the atom's end groups", "here": "Br"}, {"series": "A molecule breaks one of a surface atom's bonds (the etchant: HCl; the proton's relay: none; the atom's end groups: Br; the atom's bonds to the solid: 3; the kind of bond: one to the solid)", "what_changes": "the surface and its site", "here": "Ge(111), with one H on each top Ge atom; site 1; (*Ge)₃GeBr; bond to *Ge (a back bond)"}], "method": {"slab": "The slab was cut from the bulk crystal, with 3 bilayers and an H-capped back. The lowest bilayer and its H are held. For this record DFT relaxed all but the 27 held atoms of the slab's 72 (Ge₅₄H₁₇Br), in a periodic cell of 12.00 by 12.00 Å at 120° (1.25 nm²) that is 27.5 Å high.", "dft": "Plane-wave PAW DFT, with a cutoff of 510 eV (around which the plane waves fade out), a 2×2 mesh of k-points shifted from Γ by 0.5 and 0.5 of a step, Gaussian smearing of 0.01 eV and a dipole correction. Each gas is one molecule in a box, at the same cutoff. Structures were converged on r²SCAN+rVV10's own forces, to 0.03 eV/Å unless a doubt says otherwise, by our optimiser, in which a learned potential only chooses the next point. Each energy is then a single point with a search for lower electronic states, magnetic ones included. The values in HSE06-D3(BJ), rev-vdW-DF2 and RPBE are such single points on r²SCAN+rVV10's structures, and not those methods' own minima or saddles. RPBE has no dispersion term, so can put a state that dispersion binds, as it does a large adsorbed molecule, far too high.", "search": "Paths were searched with the potential PET-MAD (PET-MAD-S 1.6, learned from r²SCAN without spin), with D3(BJ) added. From 3 choices of reacting atoms it relaxed 98 poses with the bonds half made, tried to climb from 4 of them to saddles, and drove the bonds from 10 other starts, and found 8 paths, repeats included. 3 of the lowest paths were then tried in DFT. The record gives one that runs downhill from the gas if there is one, and otherwise the lowest, preferring those without side reactions. Each saddle has a negative curvature in DFT, and was followed down on both sides. A lower path, or another reaction altogether, may exist. Any barrier between the gas and the path's start wasn't searched for in DFT. Beside those counts, a second search from 24 new starts, with another learned potential, offered DFT one further path. The lowest product was also sought by a second search, from new starts.", "clusters": "A value “on a cluster” is the slab's in HSE06-D3(BJ), plus the named method's less HSE06-D3(BJ)'s on H16BrClGe7, which is cut from each structure around the reacting atoms, with H on its 13 cut bonds. A gas is its own cluster. Those runs are the DFT code's, all-electron and scalar-relativistic, with the functionals in x2c-TZVPPall with added diffuse functions, and with no counterpoise correction. Whatever the cluster leaves out, such as most of a molecule's binding by dispersion, stays the hybrid's. As a test of the cut, the change from r²SCAN+rVV10 to HSE06-D3(BJ) in the barrier differs by 0.01 eV between cluster and slab, or 0% of that value.", "zero_point_terms": "They are harmonic, from the vibrations of 12 atoms at and around the reacting bonds, with all the others held.", "warnings": "The optimiser's points go through the program's interface for dynamics, which can warn of a trajectory's energy whenever the search jumps to an unrelated structure. A real change of electronic state at a given structure shows against its single point, and is then listed as a doubt."}, "known_errors": ["Where 17 saddles from the same search were set against experiments, mostly for small molecules on silicon and metals, r²SCAN+rVV10's energy from the gas was off by 0.38 eV on average (70% of their mean size), and too low in 16. Against seven measured activation energies of eliminations from silanes, halodisilanes and germanes in the gas, r²SCAN+rVV10 with zero-point terms was off by 0.18 eV on average (8%), and missed our mark on the changes between like reactions (0.28 eV off, or about 100% of their mean size). On those molecules ωB97M-V (7%) and CCSD(T) (5%) met our marks. The highest step of one atom's removal didn't predict the measured activation energies of eight whole etches of Si and SiO₂, and missed our mark. Three of those, all by halogens or their atoms, had a stage for which no path to a stable product was found, and the other five were off by 0.8 eV on average (about 80%).", "In a random 44 steps with a whole barrier, a harder search from another seed moved that by a mean 0.04 eV (3%), and lowered no highest saddle by over 0.05 eV, but in two it found only a barrier 0.3 or 0.5 eV (5 or 48%) higher. Of eight with a partial or stray path, it lowered one by 1.05 eV (75% of those barriers' mean). Of 11 with no barrier, it gave a saddle in one. ", "Energies are electronic ones, extrapolated to no smearing, with no zero-point, thermal or entropy terms and no spin–orbit coupling. They hold for this slab and coverage, and the slab's size wasn't varied for this case."], "reacting_bonds": {"mechanism_searched": "The reacting Ge atom gains Cl, and the Ge atom from which it parts gains H.", "site_and_mechanism": "directly", "bonds_to_form": ["Ge46–Cl73", "Ge40–H74"], "bonds_to_break": ["Cl73–H74", "Ge46–Ge40"]}, "outcome": "One saddle was found on the path.", "values": [{"quantity": "barrier", "definition": "The energy of the saddle less that of the path's start.", "eV": {"r²SCAN+rVV10": 2.06, "HSE06-D3(BJ)": 2.2, "rev-vdW-DF2": 1.94, "RPBE": 2.33, "ωB97M-V on a cluster": 2.31}, "agreement": "The slab's 3 methods with dispersion span 0.26 eV, or 13% of r²SCAN+rVV10's value.", "zero_point_term_to_add_eV": {"r²SCAN+rVV10": -0.07}}, {"quantity": "saddle's energy from the gas", "definition": "The energy of the saddle less that of the reactants apart. It's negative where the saddle lies below the gas's level.", "eV": {"r²SCAN+rVV10": 1.84, "HSE06-D3(BJ)": 1.94, "rev-vdW-DF2": 1.72, "RPBE": 2.31, "ωB97M-V on a cluster": 2.09}, "agreement": "The slab's 3 methods with dispersion agree on the sign, and span 0.22 eV, or 12% of r²SCAN+rVV10's value. RPBE, without dispersion, has the same sign as r²SCAN+rVV10.", "zero_point_term_to_add_eV": {"r²SCAN+rVV10": -0.03}}, {"quantity": "reverse barrier", "definition": "The energy of the saddle less that of the path's end.", "eV": {"r²SCAN+rVV10": 1.28, "HSE06-D3(BJ)": 1.33, "rev-vdW-DF2": 1.15, "RPBE": 1.21, "ωB97M-V on a cluster": 1.51}, "agreement": "The slab's 3 methods with dispersion span 0.18 eV, or 14% of r²SCAN+rVV10's value.", "zero_point_term_to_add_eV": {"r²SCAN+rVV10": -0.08}}, {"quantity": "adsorption energy", "definition": "The energy of the path's start less that of the reactants apart. It's negative where the gas binds, before it reacts. Only places near the reacting sites were searched.", "eV": {"r²SCAN+rVV10": -0.22, "HSE06-D3(BJ)": -0.26, "rev-vdW-DF2": -0.22, "RPBE": -0.02, "ωB97M-V on a cluster": -0.22}, "agreement": "The slab's 3 methods with dispersion agree on the sign, and span 0.04 eV, or 18% of r²SCAN+rVV10's value.", "zero_point_term_to_add_eV": {"r²SCAN+rVV10": 0.04}}, {"quantity": "reaction energy", "definition": "The energy of the path's end less that of the reactants apart. It's negative where the step releases energy. The product is the minimum in which this path ends, and may not be the lowest.", "eV": {"r²SCAN+rVV10": 0.56, "HSE06-D3(BJ)": 0.61, "rev-vdW-DF2": 0.57, "RPBE": 1.11, "ωB97M-V on a cluster": 0.57}, "agreement": "The slab's 3 methods with dispersion agree on the sign, and span 0.05 eV, or 9% of r²SCAN+rVV10's value. RPBE, without dispersion, has the same sign as r²SCAN+rVV10.", "zero_point_term_to_add_eV": {"r²SCAN+rVV10": 0.05}}], "rate_constants": {"about": "log₁₀ of rates in s⁻¹ over one saddle at one site, by harmonic transition-state theory. Each takes its method's energies, and r²SCAN+rVV10's quantum vibrations of the atoms that the zero-point terms cover, with those under 50 cm⁻¹ raised to that. The spread is that of the methods with dispersion. It isn't the whole error, since tunnelling, other paths, anharmonic motion and the other atoms' entropy are left out. None is given where a barrier is too low for the theory, or from a molecule that the method binds by under 3kT. They haven't been checked against measurements, and aren't rates of growth or etching.", "tables": [{"of": "From the gas over the saddle. It's for a free site and an ideal gas at 1 Torr, and holds while adsorbed molecules mostly desorb again. None is given where they would mostly fill the site.", "rates": [{"celsius": 25, "log10_per_second": {"r²SCAN+rVV10": -27.8, "HSE06-D3(BJ)": -29.4, "rev-vdW-DF2": -25.7, "RPBE": -35.8, "ωB97M-V on a cluster": -31.9}, "spread_in_decades": 6.2}, {"celsius": 250, "log10_per_second": {"r²SCAN+rVV10": -14.6, "HSE06-D3(BJ)": -15.6, "rev-vdW-DF2": -13.4, "RPBE": -19.1, "ωB97M-V on a cluster": -17.0}, "spread_in_decades": 3.6}, {"celsius": 600, "log10_per_second": {"r²SCAN+rVV10": -7.5, "HSE06-D3(BJ)": -8.0, "rev-vdW-DF2": -6.8, "RPBE": -10.2, "ωB97M-V on a cluster": -8.9}, "spread_in_decades": 2.1}]}, {"of": "From the path's start over the saddle. The molecule can desorb instead, so this doesn't rank gases by how readily they react.", "rates": [{"celsius": 25, "log10_per_second": {"r²SCAN+rVV10": -21.8, "HSE06-D3(BJ)": -24.2, "rev-vdW-DF2": -19.7, "RPBE": null, "ωB97M-V on a cluster": -25.9}, "spread_in_decades": 6.2}, {"celsius": 250, "log10_per_second": {"r²SCAN+rVV10": -7.4, "HSE06-D3(BJ)": -8.7, "rev-vdW-DF2": -6.2, "RPBE": null, "ωB97M-V on a cluster": -9.7}, "spread_in_decades": 3.5}, {"celsius": 600, "log10_per_second": {"r²SCAN+rVV10": null, "HSE06-D3(BJ)": -0.5, "rev-vdW-DF2": null, "RPBE": null, "ωB97M-V on a cluster": null}}]}, {"of": "Backwards from the path's end over the saddle.", "rates": [{"celsius": 25, "log10_per_second": {"r²SCAN+rVV10": -7.5, "HSE06-D3(BJ)": -8.3, "rev-vdW-DF2": -5.2, "RPBE": -6.2, "ωB97M-V on a cluster": -11.4}, "spread_in_decades": 6.2}, {"celsius": 250, "log10_per_second": {"r²SCAN+rVV10": 1.5, "HSE06-D3(BJ)": 1.0, "rev-vdW-DF2": 2.7, "RPBE": 2.2, "ωB97M-V on a cluster": -0.8}, "spread_in_decades": 3.5}, {"celsius": 600, "log10_per_second": {"r²SCAN+rVV10": 6.3, "HSE06-D3(BJ)": 6.0, "rev-vdW-DF2": 7.0, "RPBE": 6.7, "ωB97M-V on a cluster": 4.9}, "spread_in_decades": 2.1}]}]}, "notes": ["A separate search over sites and conformers found no product of this equation alone that lies more than 0.05 eV below this path's."], "states": {"about": "All of these are r²SCAN+rVV10's, unless a key names another method. An atom's number is its place in the cell, and a bonded neighbour is any atom within about 1.3 times the sum of the covalent radii, which at a saddle can be a mere contact. Energies count from the surface before the step, with any arriving gas far away. An imaginary wavenumber is from DFT's curvature along a direction that the optimiser's model gave, so its size is a lower limit. Stiff vibrations are the harmonic ones above 1300 cm⁻¹, of the atoms around the reacting bonds alone. Bader's charges are left out where their basins were doubtful, and on a slab with covalent bonds between like atoms, where their signs can mislead. Löwdin's are on another scale, and are too positive by the electrons that their orbitals miss, as their mean shows. A slab's gap and edges are those of the whole thin slab at its k-points, surface states and underside included, so they aren't the material's own. Those points omit Γ, so they can overstate even the slab's gap, and serve only to compare states. Where a molecule has no bound empty level, its LUMO is a state of its box. The dipole is the whole cell's, and is positive where its positive end is on top.", "in_order": [{"state": "the surface before the step", "is": "a minimum", "lengths_Å": {"Ge46–Ge40": 2.44}, "stiff_vibrations_per_cm": [2051, 2055], "bonded_neighbours_Å": {"Ge40": "Ge50 2.44, Ge49 2.44, Ge46 2.44, Ge31 2.44", "Ge46": "Br72 2.36, Ge40 2.44, Ge39 2.44, Ge37 2.44"}, "loewdin_charges_e": {"Ge40": 0.01, "Ge46": 0.24, "mean of all atoms": 0.03}, "gap_eV": {"r²SCAN+rVV10": 1.48, "HSE06-D3(BJ)": 1.82}, "band_edges_from_the_vacuum_eV": {"r²SCAN+rVV10": {"highest_filled": -4.97, "lowest_empty": -3.49}, "HSE06-D3(BJ)": {"highest_filled": -5.15, "lowest_empty": -3.33}}, "dipole_e_Å": -0.19}, {"state": "the arriving gas", "is": "a molecule of HCl", "lengths_Å": {"Cl73–H74": 1.28}, "stiff_vibrations_per_cm": [2972], "bonded_neighbours_Å": {"Cl73": "H74 1.28", "H74": "Cl73 1.28"}, "loewdin_charges_e": {"Cl73": -0.19, "H74": 0.28, "mean of all atoms": 0.05}, "homo_lumo_gap_eV": {"r²SCAN+rVV10": 7.77, "HSE06-D3(BJ)": 8.29}}, {"state": "the path's start", "is": "a minimum", "energy_eV": -0.22, "lengths_Å": {"Ge46–Cl73": 5.24, "Ge40–H74": 4.66, "Cl73–H74": 1.29, "Ge46–Ge40": 2.44}, "stiff_vibrations_per_cm": [2055, 2072, 2744], "bonded_neighbours_Å": {"Ge40": "Ge50 2.43, Ge49 2.44, Ge46 2.44, Ge31 2.44", "Ge46": "Br72 2.38, Ge39 2.44, Ge40 2.44, Ge37 2.44", "Cl73": "H74 1.29", "H74": "Cl73 1.29"}, "loewdin_charges_e": {"Ge40": 0.01, "Ge46": 0.24, "Cl73": -0.21, "H74": 0.25, "mean of all atoms": 0.03}, "gap_eV": {"r²SCAN+rVV10": 1.48, "HSE06-D3(BJ)": 1.82}, "dipole_e_Å": -0.36}, {"state": "the saddle", "is": "a saddle", "energy_eV": 1.84, "lengths_Å": {"Ge46–Cl73": 3.12, "Ge40–H74": 1.77, "Cl73–H74": 2.05, "Ge46–Ge40": 2.96}, "angles_deg": {"H74–Cl73–Ge46": 31, "Ge40–Ge46–Cl73": 70, "Cl73–H74–Ge40": 133, "Ge46–Ge40–H74": 32}, "imaginary_wavenumber_per_cm": 415, "stiff_vibrations_per_cm": [2066, 2112], "bonded_neighbours_Å": {"Ge40": "H74 1.77, Ge50 2.42, Ge49 2.45, Ge31 2.49, Ge46 2.96", "Ge46": "H74 1.74, Br72 2.33, Ge37 2.44, Ge39 2.44, Ge40 2.96", "Cl73": "none", "H74": "Ge46 1.74, Ge40 1.77"}, "loewdin_charges_e": {"Ge40": 0.14, "Ge46": 0.38, "Cl73": -0.52, "H74": 0.06, "mean of all atoms": 0.03}, "gap_eV": {"r²SCAN+rVV10": 1.09, "HSE06-D3(BJ)": 1.48}, "dipole_e_Å": -0.54}, {"state": "the path's end", "is": "a minimum", "energy_eV": 0.56, "lengths_Å": {"Ge46–Cl73": 2.2, "Ge40–H74": 1.55, "Cl73–H74": 2.79, "Ge46–Ge40": 3.48}, "stiff_vibrations_per_cm": [1958, 2073, 2076], "bonded_neighbours_Å": {"Ge40": "H74 1.55, Ge31 2.40, Ge50 2.42, Ge49 2.42", "Ge46": "Cl73 2.20, Br72 2.38, Ge39 2.49, Ge37 2.50", "Cl73": "Ge46 2.20", "H74": "Ge40 1.55"}, "loewdin_charges_e": {"Ge40": 0.13, "Ge46": 0.47, "Cl73": -0.25, "H74": -0.08, "mean of all atoms": 0.03}, "gap_eV": {"r²SCAN+rVV10": 1.5, "HSE06-D3(BJ)": 1.87}, "dipole_e_Å": -0.33}]}, "structures": {"about": "Positions in Å of the reacting groups and the atoms that hold them, with the vacuum along +z. The minima and saddles are r²SCAN+rVV10's. The slab is periodic in its plane, so two bonded atoms may be printed a cell apart.", "the path's start": "Ge31 6.01 8.08 11.60; Ge37 1.98 8.09 14.05; Ge39 4.00 4.58 14.04; Ge40 6.04 8.10 14.04; Ge46 4.01 6.92 14.73; Ge49 8.02 6.93 14.85; Ge50 6.00 10.40 14.85; Br72 4.02 6.92 17.12; Cl73 7.00 5.15 18.65; H74 6.01 5.74 18.06", "the saddle": "Ge31 5.97 8.05 11.66; Ge37 1.96 8.15 13.99; Ge39 4.01 4.51 14.12; Ge40 6.18 8.15 14.14; Ge46 3.70 6.78 14.99; Ge49 8.15 6.93 14.94; Ge50 6.00 10.44 14.89; Br72 2.89 6.90 17.17; Cl73 6.07 5.93 16.84; H74 5.37 7.14 15.35", "the path's end": "Ge31 6.07 8.12 11.49; Ge37 1.89 8.07 14.20; Ge39 3.94 4.52 14.21; Ge40 6.08 8.12 13.89; Ge46 3.41 6.58 15.51; Ge49 7.96 6.90 14.79; Ge50 5.97 10.36 14.80; Br72 2.10 5.83 17.36; Cl73 4.94 7.46 16.83; H74 4.75 7.35 14.05"}, "run_times": ["r²SCAN+rVV10 relaxation, with the learned potential PET-MAD choosing the steps, 6 runs (72 to 74 atoms): 45 to 290 s each on 16 vCPUs (AMD EPYC, Intel Xeon).", "r²SCAN+rVV10 single point, with a search for lower electronic states, 9 runs (72 to 74 atoms): 113 to 496 s each on 16 vCPUs (AMD EPYC, Intel Xeon).", "search for the step's paths with the learned potential PET-MAD and D3(BJ) (74 atoms): 1,471 s on 16 vCPUs (AMD EPYC).", "starts for a second search with the learned potential PET-MAD and D3(BJ) (74 atoms): 138 s on 8 vCPUs (Intel Xeon).", "searches for saddles and their ends with a learned potential, and not DFT (74 atoms): 51 s on one shared H100.", "single points on a second search's paths with the learned potential PET-MAD and D3(BJ) (74 atoms): 31 s on 4 vCPUs (Intel Xeon).", "r²SCAN+rVV10 relaxation of a molecule in the DFT code, with the learned potential PET-MAD choosing the steps (2 atoms): 11 s on 8 vCPUs (AMD EPYC).", "r²SCAN+rVV10 single point of a molecule in the DFT code, with a search for lower electronic states (2 atoms): 14 s on 8 vCPUs (AMD EPYC).", "r²SCAN+rVV10 search for saddles and their ends in the DFT code, with the learned potential PET-MAD choosing the steps (74 atoms): 683 s on 16 vCPUs (AMD EPYC).", "search for the lowest product with the learned potential PET-MAD and D3(BJ) (74 atoms): 118 s on 16 vCPUs (Intel Xeon).", "first guesses at the step's saddles with the learned potential PET-MAD and D3(BJ) (74 atoms): 301 s on 16 vCPUs (AMD EPYC).", "relaxations with a learned potential, and not DFT (74 atoms): 13 s on one shared H100.", "checks of the proposed structures with the learned potential PET-MAD and D3(BJ) (74 atoms): 13 s on 8 vCPUs (Intel Xeon).", "rev-vdW-DF2 single point of a molecule in the DFT code, with a search for lower electronic states (2 atoms): 8 s on 8 vCPUs (AMD EPYC).", "RPBE single point of a molecule in the DFT code, with a search for lower electronic states (2 atoms): 5 s on 8 vCPUs (AMD EPYC).", "HSE06-D3(BJ) single point of a molecule in the DFT code, with a search for lower electronic states (2 atoms): 11 s on 8 vCPUs (AMD EPYC).", "rev-vdW-DF2 single point, with a search for lower electronic states (72 atoms): 116 s on 16 vCPUs (Intel Xeon).", "RPBE single point, with a search for lower electronic states (72 atoms): 132 s on 16 vCPUs (Intel Xeon).", "HSE06-D3(BJ) single point, with a search for lower electronic states (72 atoms): 988 s on 16 vCPUs (Intel Xeon).", "rev-vdW-DF2 single points on 3 structures in the DFT code, with a search for lower electronic states (74 atoms): 223 s on 16 vCPUs (AMD EPYC).", "RPBE single points on 3 structures in the DFT code, with a search for lower electronic states (74 atoms): 289 s on 16 vCPUs (Intel Xeon).", "HSE06-D3(BJ) single points on 3 structures in the DFT code, with a search for lower electronic states (74 atoms): 63 s on one H100.", "r²SCAN+rVV10 force constants by finite differences in the DFT code, 4 runs (72 to 74 atoms): 760 to 2,048 s each on 16 vCPUs (AMD EPYC, Intel Xeon).", "r²SCAN+rVV10 force constants by finite differences in the DFT code (2 atoms): 21 s on 8 vCPUs (AMD EPYC).", "single points of a molecule or a capped cluster in HSE06-D3(BJ), ωB97M-V, r²SCAN+rVV10, in a triple-zeta basis, in the DFT code, 5 runs (2 to 25 atoms): 4 to 45 s each on 8 vCPUs (AMD EPYC, Intel Xeon)."]}